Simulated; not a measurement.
{"formula": "Ba3In8Al3", "space_group": "C2/m", "property": "orbital make-up of the electronic states", "method": {"name": "r²SCAN, with Löwdin's projections of the states", "program": "our DFT code", "known_error": "In our tests on 61 crystals, our DFT code and VASP agreed within 0.05 eV on a centre and 1 point on a share nine times in ten, but another choice of orbitals often changes a share by 10 to 60% of itself, and typically moves a centre by 0.1 eV, or by 0.3 for an early metal's d and 0.7 for a metal's p."}, "notes": ["Our DFT code projects the states on free atoms' orbitals, made orthogonal by Löwdin's method, and our own script averages over energy, so counts and shares are approximate.", "A shell's centre is the mean energy of the middle 80% of its filled states, over all its element's atoms, and its marks are the means around their 10% and 90% points. Its count includes its share of the bonds, so a formally empty shell has one too.", "Energies are from the Fermi level, and states are counted down to −17 eV. A shell may have gaps between its marks, so its centre is a mean and needn't be a level. Weight in a distant band can pull a mark far out, and the centre too.", "Densities of states are of both spins, and are converged to about 5%, except beside narrow peaks and in dips. Those at the Fermi level are averaged over about 0.1 eV, so beside a steep edge they take in its tail.", "The rest of the states lies in shells that aren't named, such as most elements' outer s, or in no orbital, as between the atoms. Most metals' empty p shells aren't projected on, so their neighbours' counts and shares take in part of that weight.", "The empty d shell of Ba is projected on for the shares, and not for the counts.", "The d shell of Ba is wide enough to take in part of the neighbours' states, so its weight at the Fermi level can be too high.", "These states are calculated without spin–orbit coupling, which would split Ba 5p and In 5p."], "structure": {"cell": {"a": 18.288, "b": 4.957, "c": 10.871, "beta": 126.66}, "sites": [["Ba", "2a", 0, 0, 0], ["Ba", "4i", 0.3133, 0, 0.3132], ["In", "4i", 0.1458, 0, 0.8667], ["In", "4i", 0.1553, 0, 0.4263], ["In", "4i", 0.3411, 0, 0.9657], ["In", "4i", 0.4964, 0, 0.7002], ["Al", "2c", 0, 0, 0.5], ["Al", "4i", 0.3413, 0, 0.7074]], "relaxed_in": "r²SCAN", "starting_structure": "a calculated one from the Alexandria database"}, "values": {"filled_shells": {"Ba 5p": {"electrons_per_atom": 5.9, "centre_eV": -13.82, "lower_mark_eV": -14.0, "upper_mark_eV": -13.0}, "In 5s": {"electrons_per_atom": 1.2, "centre_eV": -5.38, "lower_mark_eV": -8.1, "upper_mark_eV": -1.7}, "In 5p": {"electrons_per_atom": 2.2, "centre_eV": -2.75, "lower_mark_eV": -7.6, "upper_mark_eV": -0.6}, "Al 3p": {"electrons_per_atom": 2.2, "centre_eV": -2.7, "lower_mark_eV": -7.3, "upper_mark_eV": -0.6}}, "states_at_the_fermi_level_per_eV_per_atom": 0.41, "mean_states_per_eV_per_atom_in_ranges_from_the_fermi_level": {"−1.5 to 0 eV": 0.5, "−0.3 to 0 eV": 0.4, "0 to 0.3 eV": 0.38, "0 to 1.5 eV": 0.42}, "shares_at_the_fermi_level_percent": {"In 5p": 43, "Ba 5d": 23, "Al 3p": 14, "In 5s": 12, "the rest": 9}, "states_at_the_fermi_level_per_eV_per_atom_of_its_element": {"Ba 5d": 0.44, "In 5s": 0.083, "In 5p": 0.31, "Al 3p": 0.26}}, "ground_state": {"method": "r²SCAN", "program": "our DFT code", "energy_above_hull_meV_per_atom": 88, "magnetic_order": "none"}, "notes_on_the_results": {"notes": ["Within 1.5 eV of the Fermi level the density of states, per eV and atom and averaged over about 0.1 eV, is highest (0.67) at −1.15 eV. It stays above half of that from −2.48 to +0.72 eV, which reaches beyond those 1.5 eV. Within 1.5 eV of the Fermi level it is lowest (0.33) at +0.75 eV."]}, "run_times": {"this_property": ["Our DFT code, r²SCAN single point with density of states, 2 runs (14 atoms, 8×8×8 k-mesh, 15×15×15 k-mesh for the density of states): 8.4 to 12 min each on 16 vCPUs.", "Of these, the runs added for the analysis of the shells (methods run: r²SCAN) used 2.2 vCPU-hours.", "Of these, the runs added for the analysis of the Fermi level (methods run: r²SCAN) used 3.3 vCPU-hours.", "A calculation may also rest on runs that weren't added for it."]}}